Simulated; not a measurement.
{"property": "capture of carriers at a defect's level", "host": "zinc-blende InP", "formula": "InP", "space_group": "F-43m", "defect": "Ir on a site of In", "symbol": "Ir_In", "level": "(+2/+1)", "series": ["Capture at the levels of Ir_In in zinc-blende InP", "Capture at the (+2/+1) level of Ir_In in zinc-blende InP, alone and with a neighbouring defect", "Capture at the (+2/+1) level of defects on a site of In in zinc-blende InP", "Capture at the (+2/+1) level of Ir on a cation's site, in several hosts"], "method": "Every value is calculated by DFT, and not measured, in our plane-wave PAW DFT code. Each is under its method's name: the screened hybrid HSE06; DD-r²SCAN, which is r²SCAN with a share of 1/ε∞ = 0.103 of unscreened exact exchange; the middle-range hybrid HISS; or plain r²SCAN, whose gap is too narrow. The cell has 216 sites, on r²SCAN's lattice, with one mean-value k-point and smooth cutoffs centred on 330 eV (HSE06 and HISS) and 570 eV (DD-r²SCAN and r²SCAN). Each charge's start came from a search of many sites, shapes and spins in r²SCAN and HSE06. HSE06 relaxed those starts. To find two states that a downhill path joins, one charge's structure is then given the other charge and relaxed. Each method relaxed both states at those spins, and followed each along the line through the minima, with closed shells kept unpolarised. Lower electronic states were searched for at both minima's structures, and not at the other points. The points take a looser SCF tolerance than the default, which moved a test's energy by under 0.2 meV. Where the carrier leaves its orbital on the defect, the difference of the two curves is extended as a straight line. Levels have Kumagai and Oba's correction (Phys. Rev. B 89, 195205), and count from that method's own band edges. The ions beyond the cell are added, as a second vibration that a point charge displaces, to the relaxation energies, Huang–Rhys factors, light, barriers and cross-sections. Cross-sections follow Alkauskas, Yan and Van de Walle (Phys. Rev. B 90, 075202), on each method's anharmonic curves. All take HSE06's electron–phonon coupling with the bands within 26 meV of the edge, uncorrected for the cell's charge, and a point charge's Sommerfeld factor at HSE06's harmonic mean mass. That analysis is by our own code. There is no spin–orbit coupling, dispersion term, vibrational entropy or narrowing of the gap by vibrations.", "lab_check": {"result": "This kind missed most of the marks that were set before it was compared with measurements. Only its levels passed. The figures are HSE06's, mostly for Si, Ge and GaN, and no gate oxide or silicon nitride was checked.", "levels": "Passed in HSE06 and DD-r²SCAN, and missed in the other two. 55 of 57 were found, and missed by 0.13 eV on average (10% of the gap), and by up to 0.67. DD-r²SCAN's missed by 0.13, HISS's by 0.18 and r²SCAN's by 0.28. Differences within a host missed by 0.14 eV, which is 90% of their mean size, though those over 0.2 eV had the right sign in 93% of pairs. The only three in oxides (Ga₂O₃ and ZnO) were all about 0.4 eV too shallow (34 to 71% of their depth). HSE06's gaps of GaN and AlN are 8% too narrow, and the other hybrids' 5 to 16% too wide. Oxides' gaps may be further off.", "relaxation_energies": "Missed. 20 were too large by 0.17 eV on average (53% of the measured mean), as an offset and not a factor, and the other hybrids' were larger still. In GaN about 0.07 eV of that comes from how the measured ones are defined. Changes within a host were good to 28%, and those over 0.1 eV had the right sign in 96% of pairs. Ten phonon energies were 37% too low, largely as they leave out the ions beyond the cell.", "light": "Missed. All 16 energies were too low, by 0.45 eV on average (17%; DD-r²SCAN's missed by 12% and HISS's by 11%) and by up to 1.3 in ZnO, though changes over 0.2 eV within a host all had the right sign. Ten widths in GaN were within 11% on average, but their order was unreliable.", "cross_sections": "Missed badly. 30 of 44 got a value. The 16 that release under three times their relaxation energy were off by a median factor of 10, and by up to 10⁵. The other 14 were off by a median factor of about 6,000, and by up to 10¹⁰ or more, nearly all too low, as were all 7 at attractive centres.", "barriers": "Missed. The cross-sections' own had a value for only 11, which missed by 0.02 eV on average, or as much as their size. Of the 16 classical barriers on the curves, 8 were under 0.1 eV, and the rest were 0.12 to 2.3 eV. So a high barrier or a small cross-section here doesn't show that the real capture is slow."}, "known_error": "A random sample, of 69 levels of 25 defects, was repeated in HSE06 in a cell about twice as large, at one k-point. In gaps over 2 eV the levels moved by 0.3% of the gap on average, the relaxation energies by 1.5% of their mean and the barriers by 5% of theirs. In narrower gaps those were 1.3%, 7% and 27%, the last mostly in a few cases. Cross-sections typically moved under twofold, but at worst by over 10⁵ (in Ge). By the later, fuller set of those repeats, about one in nine distances between the minima, and one in seven Huang–Rhys factors, moved by 10% or more. Searching 26 crossings in all coordinates changed their barriers by about 20% of their mean, and lowered 5 by over 0.1 eV. In a small cell, VASP's HSE06 repeated 172 sums of the two relaxation energies to 0.3% of their mean in the wider gaps, and to 0.5% in the narrower. In one more it ended in another electronic state, and was 55% higher. A barrier that rests on an extended curve is rough. Searching 47 defects again, with three times the random moves, found a state that was over 0.1 eV lower at 5 of their 154 stable charges (3%), all in oxides.", "definitions": "Q is the mass-weighted distance along the straight line from the higher charge's minimum (x = 0) to the lower's (x = 1). A charge's relaxation energy is its energy at the other's structure above its own minimum. Its phonon energy is from the cell's curvature along Q about that minimum, and its Huang–Rhys factor counts the phonons in its relaxation. A barrier on the curves is the least classical energy at which the two states meet, with the carrier at its band's edge. Tunnelling or a crossing off the line can make a real activation energy far lower, and a repulsive centre's field adds to it. Marcus's is (released − λ)²/4λ, for the mean relaxation energy λ, where the two are within twofold. A capture is inverted if it releases more than the final charge's relaxation energy. Light's energies are vertical ones, between the level and that band's edge. They're given where they lie in the gap and both charges keep the carrier on the defect, and don't show that it glows. A width is at half height, for a Gaussian. It takes one vibration along the line for all those in the cell, and so is narrower than they would give wherever soft and stiff ones both take part. A cross-section is for direct capture by many phonons alone, into one final structure, and is the coefficient over √(3kT/m), with the density-of-states mass. It leaves out capture through excited or hydrogen-like states, other vibrations, Auger capture and light, so a real one can be far larger. The carrier is taken to be in its band, though many oxides trap holes by themselves. A host's atom between the sites, with an empty site beside it, has sometimes just swung aside by about 1 Å, with its bonds whole. A small v is a vacancy.", "notes_with_values_in_HSE06_unless_they_name_another_method": ["Some of these results are doubtful; see the notes after them."], "band_gap_eV": {"HSE06": 1.35, "DD-r²SCAN": 1.48, "HISS": 1.73, "r²SCAN": 1.03}, "level_above_valence_band_eV": {"HSE06": 0.31, "DD-r²SCAN": 0.35, "HISS": 0.35, "r²SCAN": 0.19}, "distance_between_the_minima_u½Å": {"HSE06": 2.46, "DD-r²SCAN": 2.34, "HISS": 2.48, "r²SCAN": 2.23}, "longest_move_of_an_atom_Å": {"HSE06": 0.12, "DD-r²SCAN": 0.11, "HISS": 0.13, "r²SCAN": 0.1}, "part_of_each_relaxation_energy_from_ions_beyond_the_cell_eV": 0.03, "states": [{"charge": 2, "net_spin_μB": 0, "structure_in_HSE06": "One Ir lies on a 4-fold site of In, with 4 P at 2.27 to 2.28 Å.", "relaxation_energy_eV": {"HSE06": 0.18, "DD-r²SCAN": 0.17, "HISS": 0.21, "r²SCAN": 0.14}, "phonon_energy_meV": {"HSE06": 14, "DD-r²SCAN": 15, "HISS": 16, "r²SCAN": 14}, "Huang_Rhys_factor": {"HSE06": 11.0, "DD-r²SCAN": 10.0, "HISS": 12.0, "r²SCAN": 9.0}}, {"charge": 1, "net_spin_μB": 1, "structure_in_HSE06": "One Ir lies on a 4-fold site of In, with 4 P at 2.29 to 2.32 Å.", "relaxation_energy_eV": {"HSE06": 0.19, "DD-r²SCAN": 0.18, "HISS": 0.22, "r²SCAN": 0.15}, "phonon_energy_meV": {"HSE06": 15, "DD-r²SCAN": 15, "HISS": 17, "r²SCAN": 15}, "Huang_Rhys_factor": {"HSE06": 11.0, "DD-r²SCAN": 10.0, "HISS": 12.0, "r²SCAN": 9.1}}], "electron_capture": {"reaction": "Ir_In(+2) + e⁻ → Ir_In(+1)", "centre": "attractive", "energy_released_eV": {"HSE06": 1.04, "DD-r²SCAN": 1.13, "HISS": 1.38, "r²SCAN": 0.84}, "barrier_rests_on_an_extended_curve_in": "HSE06, DD-r²SCAN, HISS and r²SCAN", "barrier_on_the_curves_eV": {"HSE06": 0.91, "DD-r²SCAN": 1.2, "HISS": 1.43, "r²SCAN": 0.74}, "Marcus's_barrier_eV": {"HSE06": 1.0, "DD-r²SCAN": 1.32, "HISS": 1.58, "r²SCAN": 0.81}, "emitted_light_eV": {"HSE06": 0.85, "DD-r²SCAN": 0.95, "HISS": 1.16, "r²SCAN": 0.69}, "its_width_at_0_K_eV": {"HSE06": 0.14, "DD-r²SCAN": 0.14, "HISS": 0.16, "r²SCAN": 0.13}, "absorbed_light_that_frees_the_carrier_eV": {"HSE06": 1.22, "DD-r²SCAN": 1.29, "HISS": 1.59, "r²SCAN": 0.98}, "doubts_on_the_cross_section": "In HSE06 the capture releases over three times its relaxation energy, where one vibration gives far too little, and other routes usually take over. An attractive centre often captures much faster through its hydrogen-like states.", "direct_multiphonon_cross_section_at_300_K_cm²": {"HSE06": "under 1e-24", "DD-r²SCAN": "under 1e-24", "HISS": "under 1e-24", "r²SCAN": 6.5e-24}, "in_HSE06": {"coupling_eV_per_u½Å": 0.0023, "coupling_taken_at": "Ir_In(+1)", "Sommerfeld_factor_at_300_K": 7.3}}, "hole_capture": {"reaction": "Ir_In(+1) + h⁺ → Ir_In(+2)", "centre": "repulsive", "energy_released_eV": {"HSE06": 0.31, "DD-r²SCAN": 0.35, "HISS": 0.35, "r²SCAN": 0.19}, "barrier_on_the_curves_eV": {"HSE06": 0.03, "DD-r²SCAN": 0.06, "HISS": 0.03, "r²SCAN": 0.0}, "Marcus's_barrier_eV": {"HSE06": 0.02, "DD-r²SCAN": 0.05, "HISS": 0.02, "r²SCAN": 0.0}, "emitted_light_eV": {"HSE06": 0.13, "DD-r²SCAN": 0.18, "HISS": 0.14}, "its_width_at_0_K_eV": {"DD-r²SCAN": 0.13}, "absorbed_light_that_frees_the_carrier_eV": {"HSE06": 0.5, "DD-r²SCAN": 0.53, "HISS": 0.57, "r²SCAN": 0.34}, "direct_multiphonon_cross_section_at_300_K_cm²": {"HSE06": 1.2e-15, "DD-r²SCAN": 5e-16, "HISS": 1.1e-15, "r²SCAN": 1.9e-15}, "its_range_among_the_hybrids_in_decades": 0.4, "in_HSE06": {"coupling_eV_per_u½Å": 0.015, "coupling_taken_at": "Ir_In(+2)", "Sommerfeld_factor_at_300_K": 0.081, "coefficient_at_300_K_cm³_per_s": 1.7e-08, "cross_section_cm²": {"150 K": 4.1e-16, "450 K": 1.8e-15}, "its_activation_energy_near_300_K_eV": 0.03}}, "agreement_between_methods": {"the_level_lies": {"in the gap's lower half": "HSE06, DD-r²SCAN, HISS and r²SCAN"}, "the_lower_barrier_on_the_curves_is": {"the hole's": "HSE06, DD-r²SCAN, HISS and r²SCAN"}, "the_electron's_capture_is": {"inverted": "HSE06, DD-r²SCAN, HISS and r²SCAN"}, "the_hole's_capture_is": {"inverted": "HSE06, DD-r²SCAN, HISS and r²SCAN"}, "range_of_λ_among_the_hybrids_as_percent_of_its_mean": 22}, "atoms_in_HSE06": {"orbital_that_takes_the_carrier": "By Löwdin's projections at x = 0.5 and one k-point, which can make like atoms differ, it has 28% on Ir1 (mostly d) and 22% on P1 (mostly p), and 6% on the half of the atoms that is furthest from the defect.", "bonds_and_near_distances_that_change_most_Å_from_+2_to_+1": ["In4–P1 2.670 → 2.609", "In5–P1 2.670 → 2.611", "In6–P1 2.670 → 2.612", "In3–P3 2.667 → 2.612", "In2–P2 2.667 → 2.613", "In1–P4 2.666 → 2.615"], "columns": "atom | place at x = 0, in Å from the defect's middle | move to x = 1, in Å | moments at x = 0 and 1, in μB | Bader charges likewise", "nearest_atoms": ["Ir1 | 0.00 0.00 0.00 | -0.04 0.04 -0.04 | 0.00 0.39 | -0.22 -0.17", "P1 | -1.31 1.31 -1.31 | -0.07 0.07 -0.06 | 0.00 0.14 | -0.56 -0.72", "P2 | 1.31 1.33 1.31 | 0.02 -0.06 0.02 | 0.00 0.04 | -0.57 -0.58", "P3 | 1.31 -1.31 -1.33 | 0.02 -0.02 0.06 | 0.00 0.04 | -0.57 -0.58", "P4 | -1.33 -1.31 1.31 | 0.06 -0.01 0.01 | 0.00 0.04 | -0.57 -0.58", "In1 | 0.04 -2.93 2.93 | 0.00 0.00 0.00 | 0.00 0.03 | 0.97 0.97", "In2 | 2.93 -0.04 2.93 | 0.00 0.00 0.00 | 0.00 0.03 | 0.97 0.97", "In3 | 2.93 -2.93 0.04 | 0.00 0.00 0.00 | 0.00 0.03 | 0.97 0.97", "In4 | -2.94 2.94 0.04 | -0.01 0.01 -0.05 | 0.00 0.01 | 0.97 0.97", "In5 | -2.94 -0.04 -2.94 | -0.01 0.05 -0.01 | 0.00 0.01 | 0.97 0.97", "In6 | 0.04 2.94 -2.94 | -0.05 0.01 -0.01 | 0.00 0.01 | 0.97 0.97"]}, "curves_in_HSE06": {"columns": "x | Q in u½Å | the cell's energy in eV above its own minimum, of Ir_In(+2) | of Ir_In(+1). Brackets mark a point that the curve leaves out, as one charge's electrons are changing their state there or before it, and a dash one that wasn't obtained.", "points": ["-4.25 | -10.46 | 2.588 | –", "-3.09 | -7.61 | 1.393 | –", "-2.01 | -4.95 | 0.596 | –", "-0.97 | -2.38 | 0.139 | (0.427)", "0.00 | 0.00 | 0.000 | 0.162", "0.25 | 0.62 | 0.009 | 0.092", "0.50 | 1.23 | 0.038 | 0.041", "0.75 | 1.85 | 0.085 | 0.010", "1.00 | 2.46 | 0.150 | 0.000", "1.93 | 4.75 | 0.560 | 0.145", "2.88 | 7.09 | 1.249 | 0.607", "3.83 | 9.44 | (2.170) | 1.405", "4.83 | 11.88 | – | 2.602"]}, "host_crystal": {"primitive_cell_Å": ["2.9534 -2.9534 0.0000", "-2.9534 0.0000 -2.9533", "2.9534 2.9534 0.0000"], "supercell_matrix": [[-3, -6, -3], [-3, 0, 3], [-3, 0, -3]], "nearest_image_Å": 17.7, "means_over_directions_in_r²SCAN": {"optical_permittivity": 9.74, "static_permittivity": 12.7, "mean_longitudinal_optical_phonon_meV": 42}, "masses_of_one_band_and_valley_in_HSE06": {"electron": {"density_of_states": 0.081, "harmonic_mean": 0.081}, "hole": {"density_of_states": 0.68, "harmonic_mean": 0.17}}}, "notes_on_the_results": {"notes_with_values_in_HSE06_unless_they_name_another_method": ["In this host bonds that should be equal can come out slightly unequal. "]}, "run_times": ["HSE06 relaxation and search for lower electronic states in our DFT code, 3 runs (216 atoms): 32 to 35 s each on one H100.", "HSE06 in our DFT code: both charges' relaxations, the points of both curves, and the searches for lower electronic states (216 atoms): 331 s on one H100.", "HSE06 relaxation of the perfect supercell, and band edges in the primitive cell, in our DFT code (216 atoms): 14 s on one H100.", "HSE06 electron–phonon couplings with the band edges in our DFT code (216 atoms): 252 s on one H100.", "DD-r²SCAN in our DFT code: both charges' relaxations, the points of both curves, and the searches for lower electronic states (216 atoms): 907 s on one H100.", "DD-r²SCAN relaxation of the perfect supercell, and band edges in the primitive cell, in our DFT code (216 atoms): 27 s on one H100.", "HISS in our DFT code: both charges' relaxations, the points of both curves, and the searches for lower electronic states (216 atoms): 487 s on one H100.", "HISS relaxation of the perfect supercell, and band edges in the primitive cell, in our DFT code (216 atoms): 26 s on one H100.", "r²SCAN in our DFT code: both charges' relaxations, the points of both curves, and the searches for lower electronic states (216 atoms): 3,294 s on 32 vCPUs (AMD EPYC).", "r²SCAN relaxation of the perfect supercell, and band edges in the primitive cell, in our DFT code (216 atoms): 84 s on 32 vCPUs (AMD EPYC)."]}